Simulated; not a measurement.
{"formula": "Sn3Te", "space_group": "P4/mmm", "property": "Mössbauer parameters", "of": {"nucleus": "119Sn"}, "method": {"name": "r²SCAN+rVV10", "program": "dft", "known_error": "In our tests its isomer shifts missed 27 measured ones by 0.12 mm/s on average, and its splittings were typically a quarter off, and too large for tin(II)."}, "notes": ["The parameters are for atoms at rest. Velocities are for the γ ray of 23.87 keV. The splitting has the sign of eQVzz, for the excited level's tabulated quadrupole moment Q of −132 mb (Stone, IAEA, INDC(NDS)-0833, 2021). A site's number counts its element's sites in the structure's order.", "The isomer shift is against CaSnO₃ or SnO₂, from the density at the nucleus by a straight line that is fitted to the measured shifts of 27 sites. How well it ranks similar crystals hasn't been tested.", "Spin–orbit coupling is left out, which can move the gradients at and beside Sn and Te. In our tests it moved some heavy elements' by next to nothing, and Bi's in Bi₂Se₃ by over half."], "structure": {"cell": {"a": 4.361, "c": 6.198}, "sites": [["Sn", "1a", 0, 0, 0], ["Sn", "1b", 0, 0, 0.5], ["Sn", "1c", 0.5, 0.5, 0], ["Te", "1d", 0.5, 0.5, 0.5]], "relaxed_in": "r²SCAN+rVV10", "starting_structure": "a calculated one from the Alexandria database"}, "values": {"sites": {"Sn1": {"isomer_shift_mm_per_s": 2.35, "quadrupole_splitting_mm_per_s": 0.08, "Vzz_1e21_V_per_m2": -0.99, "asymmetry": 0, "Vzz_axis": "along c (towards a neighbouring Sn)"}, "Sn2": {"isomer_shift_mm_per_s": 2.96, "quadrupole_splitting_mm_per_s": 1.77, "Vzz_1e21_V_per_m2": -21.3, "asymmetry": 0, "Vzz_axis": "along c (towards a neighbouring Sn)"}, "Sn3": {"isomer_shift_mm_per_s": 2.64, "quadrupole_splitting_mm_per_s": -1.67, "Vzz_1e21_V_per_m2": 20.1, "asymmetry": 0, "Vzz_axis": "along c (towards a neighbouring Te)"}}, "mean_isomer_shift_mm_per_s": 2.65}, "ground_state": {"method": "r²SCAN+rVV10", "program": "dft", "energy_above_hull_meV_per_atom": 67, "magnetic_order": "none"}, "notes_on_the_results": {"notes": ["At Sn1, a coarser mesh of k-points changes the quadrupole splitting by 0.01 mm/s.", "By Löwdin's projections, Sn1's valence shell holds 1.51 s and 2.54 p electrons, of which the p orbital along the axis of Vzz holds 0.86 electrons, and the two across it 0.84 each on average; Sn2's valence shell holds 1.71 s and 2.18 p electrons, of which the p orbital along the axis of Vzz holds 0.87 electrons, and the two across it 0.65 each on average; Sn3's valence shell holds 1.61 s and 2.35 p electrons, of which the p orbital along the axis of Vzz holds 0.64 electrons, and the two across it 0.85 each on average. These counts move charge from anions to cations, so they compare only between sites with like neighbours, and to about 0.03 electron. In our tests such counts followed large changes of a gradient, but not always those of about 10%. In a few test crystals an s electron was worth about +3.6 mm/s of shift, and a p electron −0.4."]}, "run_times": {"this_property": ["r²SCAN+rVV10 single point with electric field gradients, 2 runs (4 atoms): 8 s (3,380 k-points) and 15 s (8,424 k-points) on 16 vCPUs (AMD EPYC).", "r²SCAN+rVV10 single point (4 atoms, 1,792 k-points): 18 s on 4 vCPUs (AMD EPYC).", "Together these used 7.3 vCPU-minutes."]}}